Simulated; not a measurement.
{"formula": "Pu(HF2)F2", "space_group": "Cmcm", "property": "magnetic ground state among collinear orders", "method": {"name": "r²SCAN+U (U = 1 eV on Pu)", "program": "dft", "known_error": "Our tests don't give its error for the magnetic order of a compound of Np or Pu, and it can choose the wrong order, or give one to a crystal that really has none."}, "notes": ["The moments are spins alone, and a site's is that within a sphere whose radius is about 0.4 of its atom's shortest bond.", "The values with spin–orbit coupling rest on a further run, with no atom moved and the spins started along c. All the others leave it out. A small change in an actinide's spin doesn't show that the coupling matters little.", "The moments on plutonium are the spins alone, without the orbital moment, which opposes the spin and is usually as large or larger. The real moments on plutonium, and their order, may be quite different, or they may vanish. With five 5f electrons plutonium's real moment is about 1 μB at most, and with six it is zero, so a larger spin here doesn't mean a larger real moment."], "caution": "Some of these results are doubtful; see the notes after them.", "values": {"magnetic_order": "antiferromagnetic", "kind_of_order_is_decided_in_this_method": true, "net_moment_μB_per_formula_unit": 0.0, "site_moments_μB": {"Pu": [4.41, -4.41]}, "with_spin_orbit": {"sizes_of_spin_moments_μB": {"Pu": 4.25}}, "without_it_on_the_same_k_points": {"sizes_of_spin_moments_μB": {"Pu": 4.41}}, "list_of_orders": [{"order": "the ground state's order (spins opposed in all of the Pu–Pu pairs at 3.83 Å, half at 4.04 Å and all at 6.52 Å)", "energy_meV_per_magnetic_atom": -1.6}, {"order": "spins opposed in all of the Pu–Pu pairs at 3.83 Å, half at 4.04 Å and none at 6.52 Å", "energy_meV_per_magnetic_atom": -1.6}, {"order": "spins opposed in all of the Pu–Pu pairs at 3.83 Å, half at 4.04 Å and half at 6.52 Å", "energy_meV_per_magnetic_atom": -1.4}, {"order": "spins opposed in none of the Pu–Pu pairs at 3.83 Å, all at 4.04 Å and none at 6.52 Å", "energy_meV_per_magnetic_atom": -1.0}, {"order": "parallel spins", "energy_meV_per_magnetic_atom": 0}]}, "structure": {"cell": {"a": 3.829, "b": 12.618, "c": 6.936}, "sites": [["Pu", "4c", 0, 0.219, 0.25], ["H", "4c", 0, 0.9496, 0.25], ["F", "4c", 0, 0.0366, 0.25], ["F", "4c", 0, 0.857, 0.25], ["F", "8f", 0, 0.3183, 0.5531]], "relaxed_in": "r²SCAN+U (U = 1 eV on Pu)", "starting_structure": "a calculated one from the Alexandria database"}, "ground_state": {"method": "r²SCAN+U", "program": "dft", "energy_above_hull_meV_per_atom": 54}, "notes_on_the_results": {"notes": ["By their coarse meshes of k-points, the list's energies can be several meV off.", "The crystal's relaxation began in space group P2_1/m with 12 atoms in the primitive cell, and ended within 0.03 Å of the higher symmetry of space group Cmcm.", "Spins are opposed in all of the Pu–Pu pairs at 3.83 Å and in half at 4.04 Å. The spins form (1 −1 0) layers 1.6 to 2.1 Å apart, two up and two down.", "This is the lowest state found from nine collinear starts. The list's distances and energies, per Pu, are from rougher runs with fewer k-points, on the structure relaxed from parallel spins. With the two compared states relaxed and with the full k-points, this state lies 1.6 meV per Pu below parallel spins. The list leaves out further states, from −1.0 up.", "The electrons with a U may settle in several states, and this is the lowest that a search found in this cell."]}}